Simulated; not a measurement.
{"formula": "YCoGa2", "space_group": "Cmmm", "property": "plasma frequency and Fermi velocity", "method": {"name": "r²SCAN", "program": "The DFT code and BoltzTraP2 26.3.1", "known_error": "In our tests on 28 metals, its plasma frequencies missed the measured ones by 13% in the median and were mostly too high, most of all in the magnets Fe and FeSn, at 1.7 and 2.6 times the measured."}, "notes": ["BoltzTraP2 interpolated the bands from 1514 irreducible k-points. The sums over the Fermi surface are at 300 K, without spin–orbit coupling. The plasma frequency is Drude's, unscreened. All electrons are taken to have one mean free path λ, which isn't calculated. Correlations that make electrons heavier are left out.", "These are the figures of the magnetic order that is given, and can change much with that order.", "The remaining notes are on the crystal's structure and ground state.", "r²SCAN puts the magnetic metals Cr, Fe and Co too low in energy beside many of their compounds, so one that has been made can seem unstable, most of all where that element is among its competing phases.", "r²SCAN can give a metal moments that are too large, or that the real one lacks, and can choose the wrong order."], "values": {"plasma_frequency_eV": 1.99, "rms_fermi_velocity_1e5_m_per_s": 2.41, "resistivity_times_mean_free_path_1e-16_ohm_m2": 32.8, "lowest_plasma_frequency_eV": 1.36, "highest_plasma_frequency_eV": 2.67, "resistivity_times_mean_free_path_along_best_axis_1e-16_ohm_m2": 19.9, "resistivity_times_mean_free_path_along_worst_axis_1e-16_ohm_m2": 58.7}, "structure": {"cell": {"a": 4.06, "b": 17.631, "c": 4.006}, "sites": [["Y", "4i", 0, 0.3549, 0], ["Co", "4j", 0, 0.0736, 0.5], ["Ga", "2a", 0, 0, 0], ["Ga", "2c", 0.5, 0, 0.5], ["Ga", "4j", 0, 0.2087, 0.5]], "relaxed_in": "r²SCAN", "starting_structure": "a calculated one, made by putting other elements into a structure from the Materials Project or the Crystallography Open Database and relaxing it with the learned potential PET-OMat"}, "ground_state": {"method": "r²SCAN", "program": "dft", "energy_above_hull_meV_per_atom": 35, "magnetic_order": "antiferromagnetic"}, "notes_on_the_results": {"notes": ["The plasma frequency is 2.67 eV along c, 1.71 along a and 1.36 along b, with a root mean square of 1.99. On their own k-mesh, these sums have 0.47 states per eV and atom at the Fermi level.", "The resistivity times λ is 19.9 × 10⁻¹⁶ Ω m² along c, 41.2 along a and 58.7 along b, with a harmonic mean of 32.8."]}, "run_times": {"this_property": ["r²SCAN single point with band energies, 9 runs (16 atoms, 288 k-points, spin-polarised): from 43 s (bands at 504 k-points) to 2.9 min (bands at 540 k-points) on 16 vCPUs, summing to 14 min.", "BoltzTraP2, band interpolation and Boltzmann transport, 4 runs (16 atoms, 14 bands): from 3 s (86 irreducible k-points) to 10 s (1,514 irreducible k-points) on 4 vCPUs (AMD EPYC), summing to 19 s.", "Together these used 3.6 vCPU-hours."]}}